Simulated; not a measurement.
{"formula": "YAgCr2O8", "space_group": "I-4", "property": "piezoelectric response", "method": {"name": "r²SCAN, from the Berry phases and stresses of strained cells, the Born charges and the vibrations at Γ, at 0 K", "program": "dft", "known_error": "In our tests of r²SCAN on three crystals like wurtzite, d₃₃ was 2 to 20% from the measured one, and a soft crystal's coefficients, or those whose electrons' and atoms' parts largely cancel, can be much further off."}, "notes": ["The coefficients are the independent ones of one domain, in Voigt's notation, with x along a and y in the plane of a and b. e is for a held strain, and d for a free crystal. Both change sign in the inverted crystal.", "The remaining notes are on the crystal's structure and ground state.", "The gap in r²SCAN is typically 20 to 30% too narrow, by our tests."], "structure": {"cell": {"a": 5.024, "c": 11.407}, "sites": [["Ag", "2a", 0, 0, 0], ["Y", "2c", 0, 0.5, 0.25], ["Cr", "2b", 0, 0, 0.5], ["Cr", "2d", 0, 0.5, 0.75], ["O", "8g", 0.12, 0.2427, 0.4178], ["O", "8g", 0.1363, 0.7453, 0.8254]], "relaxed_in": "r²SCAN", "starting_structure": "a calculated one, made by putting other elements into a structure from the Materials Project or the Crystallography Open Database and relaxing it with the learned potential PET-OMat"}, "values": {"largest_longitudinal_e_C_per_m2": 0.07, "largest_longitudinal_d_pC_per_N": 0.7, "largest_shear_d_pC_per_N": 3.2, "size_of_hydrostatic_d_pC_per_N": 0.0, "largest_longitudinal_g_mV_m_per_N": 5.2, "largest_thickness_coupling_k2_percent": 0.0, "largest_shear_thickness_coupling_k2_percent": 0.1, "largest_clamped_film_e31f_C_per_m2": 0.16, "largest_harvesting_figure_GPa": 0.25, "e_C_per_m2": {"e14": 0.0, "e15": 0.03, "e31": 0.05, "e36": 0.16}, "d_pC_per_N": {"d14": -0.1, "d15": 0.7, "d31": 0.1, "d36": 3.2}, "elastic_constants_GPa": {"C11": 163, "C12": 79.2, "C13": 77.8, "C33": 149, "C44": 38.1, "C66": 47.4, "C16": 11.3}}, "ground_state": {"method": "r²SCAN", "program": "dft", "energy_above_hull_meV_per_atom": 7, "magnetic_order": "none"}, "notes_on_the_results": {"notes": ["The longitudinal e is largest in size along (x, y, z) = (0.72, 0.38, 0.58), at +0.07 C/m². Of that, +0.02 comes from the electrons with the atoms held, and +0.05 from the atoms' shifts.", "A plate's most nearly longitudinal thickness vibration has a coupling k² of under 0.1%, however the plate is cut. A shear thickness vibration's k² is up to 0.1%, with the normal along (x, y, z) = (0.21, 0.61, 0.76). Its motion is along (x, y, z) = (0.94, −0.33, 0.01), with an e of 0.08 C/m² in size and a stiffness at zero field of 45.7 GPa. The static permittivity along that normal is 13.6.", "In a film that its substrate holds in the plane, the transverse coefficient e₃₁,f, which is the charge on its faces for a stretch in the plane, is up to 0.16 C/m² in size, with the film's normal along c. With that normal, e₃₁,f is −0.16 C/m² for a stretch along (x, y, z) = (−0.59, 0.80, 0.00), against +0.16 for one across that. Of the −0.16, −0.15 comes from the electrons with the atoms held, and −0.01 from the atoms' shifts. The harvesting figure e₃₁,f²/ε is up to 0.25 GPa, with the normal along c, where the film's relative permittivity is 12.0.", "In size, the largest longitudinal d is 0.7 pC/N, along (x, y, z) = (0.71, 0.41, 0.58). The largest voltage coefficient g of a plate with electrodes on its faces, which is d over the free crystal's permittivity, both along its normal, is 5.2 mV m/N, along (x, y, z) = (0.69, 0.40, 0.61). The largest shear coefficient of any cut is 3.2 pC/N in size, with the field along c, and the shear in the plane normal to the field. The crystal isn't polar, so an equal pressure on all sides gives no polarisation."]}, "run_times": {"this_property": ["r²SCAN DFPT Γ-point phonons, permittivity and Born charges with their ground state (12 atoms, 128 k-points, further k-points of its own for the field's response): 97 s on 4 vCPUs (AMD EPYC 9R45).", "r²SCAN single point with Berry-phase polarisation, 3 runs (12 atoms, 7×7×7 k-mesh): 22 to 37 s each on 4 vCPUs (AMD EPYC), summing to 94 s.", "r²SCAN single point with Berry-phase polarisation, 2 runs (12 atoms, 7×7×7 k-mesh): 16 to 17 s each on 16 vCPUs (AMD EPYC).", "Together these used 22 vCPU-minutes."]}}